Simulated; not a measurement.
{"film": "Mo", "face": "Mo(321)", "precursor": "MoO2Br2", "co_reactants": ["O2", "H2"], "about": "A calculated cycle of thermal atomic layer deposition (ALD), in growth on one face of the film itself, so it says nothing of nucleation on another material. Its values are calculated, and use a measurement only where they say so. The precursor and the process may never have been tried, and volatility wasn't calculated. * marks an adsorbed species, (g) a gas and (s) a solid. Formulas show which atoms are joined, and no multiple bonds.", "caveat": "In rev-vdW-DF2's tests of this slab with Cl, CO and an adatom, a finer k-mesh than the energies' moved an energy of adsorption by up to 0.02 eV (0.9%), a wider cell (where the site was the same) by 0.010 eV (0.5%), and more held layers by 0.007 eV (0.4%), where the percentages are of those energies' mean size.", "series": ["Thermal ALD on Mo(321) with O2 and then H2, in which the metal's precursor changes", "Thermal ALD on Mo(321) from MoO2Br2, in which the co-reactant changes", "Thermal ALD from MoO2Br2 and O2 and then H2, in which the film or its face changes"], "conditions": "MoO2Br2 at 10 Pa for 2 s, then O2 at 100 Pa for 10 s, then H2 at 100 Pa for 10 s, each followed by 5 s in vacuum.", "method": {"slab": "The slab was cut from the crystal at rev-vdW-DF2's lattice (a = 3.149 Å), and is 8.2 Å thick, with its lowest 45% of atoms held. It has narrow (110) terraces, between close-packed steps.", "dft": "Plane-wave PAW DFT in our DFT code. Each adsorbed fragment and each step was calculated alone on a slab about 11 to 14 Å wide. Learned potentials proposed poses and paths, and rev-vdW-DF2 gave the structures and the adsorbates' harmonic vibrations. r²SCAN+rVV10, optB88-vdW and RPBE are single points on those. optB88-vdW is close kin to rev-vdW-DF2, so their agreement shows little. RPBE has no dispersion, and can leave a molecule unbound on those structures, which acts as a false barrier to its landing, so its kinetics means little for bulky precursors.", "network": "The steps were listed by rule: the loss of each ligand, the scissions of small fragments, chosen transfers of H and of ligands, and the ways to volatile products. A step outside that list may be faster. A metal complex or silane that any of our cycles doses is taken only in the pose in which it lands, even where a step makes it on the face. Some have a form that is lower by 0.2 to about 2 eV, so such a step can be far too slow.", "rates": "Harmonic transition-state theory, on the adsorbates' own modes less a saddle's lowest, with those under 50 cm⁻¹ raised to that, and ideal gases with their full entropy. There's no tunnelling, and equivalent paths count once. Diffusion and a molecule's landing in its adsorbed state are assumed to have no barrier. An atom joins or leaves a solid, with no barrier, as a bare adatom. On a flat face a lone one usually lies well above the solid, so the last ligand may leave more easily at a real step or island. A metal atom can also do so with one of the face's O, as at a kink, and in a further run with one halogen. Either can give etching, which may or may not be real. Where DFT's layers of a compound film's own elements, or of Al or Zn, gather into islands, atoms also pass straight between those and the solids, which can speed etching as well as growth, though a step's values are a lone adatom's. Other atoms first have to leave theirs.", "simulation": "Our own mean-field rate equations, with 15 sites a nm² and nothing fitted to measurements, ran from the clean face for up to 100 cycles. Residues can go on building up for thousands, so even a growth that isn't marked as still changing may later fall, or stop. By-products never return, one with a metal, Si or B but no C or H leaves no faster than its vapour pressure in that functional allows (where it isn't also a reactant, and the calculated solids and 100 Pa of O2 can make it up; RPBE's is often many powers of ten above the others', and can give false etching), and the face keeps its structure. In a cycle, residues stay on top and block the face, and a solid that their chemical potentials favour is only noted. The precursor was also run by itself, on the steps that all its cycles on this face share, and once more with its metal's carbides, nitrides, oxides and phosphides free to grow and one atomic layer of the film within reach. Any carbon of its own can also become graphite, with no barrier, in a third such run, and in no other. In those three its own O, and its N except on a nitride, are crowded as its other fragments are. No other solid has a surface of its own, so the model can miss the growth of an oxide that ends a real window. The cycles ended sooner only where they repeated exactly, or were very slow to integrate. Any others are marked as still changing if their deposit varied by over 5% plus 0.005 atoms a nm² in the last 30, unless they swing. A swing's mean can depend on the time steps. Bare foreign adatoms that are under 1e-20 a site name no solid, unless the face also holds islands of them, or bare carbon chains.", "crowding": "A fragment's binding weakens as in DFT's layers of it, or of one with the same two or more atoms other than H, and steeply beyond the densest, which a small cell can make too sharp for a large ligand. Any other, and NH3, is raised by the layer's spreading pressure times its van der Waals footprint, and if it's volatile by at most its binding. Any attraction in DFT's layers is left out, unless single atoms gather into islands. A gas with a calculated vapour pressure counts as volatile above 1e-4 Pa, a sharp switch that can itself start or stop the growth. Only this cycle's own layers lend their curves, so another cycle on this face may crowd the same fragment differently. A molecule that may lie on top of the layer takes almost no room, so one that evaporates slowly can pile up past a layer. A metal complex's saddle is raised as its reactants are, and any other by the mean of its two sides. There are no hydrogen bonds between unlike species, so NH3 and H2O are hindered too much. In 5678 of our rev-vdW-DF2 calculations of a fragment or a saddle in a layer of another, made after this rule was chosen, the mean rise was 0.52 eV, and 0.80 eV by this rule, whose mean error was 0.50 eV (77% of the rises' mean size). 40% of those layers were of O, CO, Cl or F, and 75% on pure metals. A full layer can jam, since a step's products need their whole size in it, which can give a false lack of growth. Growth can be very sensitive to those sizes: making one residue 7% smaller cut one cycle's a hundredfold, and giving fragments that differ only in H their own sizes, in place of one, moved some onsets by over 200 K, in several functionals alike. The model also assumes that H crowds only H, that bare metal atoms crowd only each other, that a co-reactant's own O, N, halogen, Si, B, Al or Zn species crowd only each other (but for O beside a halide or oxide precursor), and that all the rest crowd each other. In DFT's layers those groups do crowd each other. The assumption stands in for a real layer's defects and for reactions on top of it, so the groups' amounts can add up to more than a real face holds. One further run has a single group."}, "checks_against_measurements": ["This model missed our pass mark against published processes (70% of each outcome right, and temperatures within 50 K, better than guessing their median and 75% in order). So did an earlier version, whose cases guided its changes. It ran at its own doses, on flat faces, and is fitted to no case, but wasn't built blind to any. Growth counted, self-limited or not, at any temperature that the paper tried, unless one foreign solid stayed favoured. The figures are rev-vdW-DF2's. Its new cases are too few for a pass. Of 6 processes that grew the metal, it grew it in 3, but all of those are just old cases with one more dose. In 6 that grew an oxide or a nitride, it grew no metal, but nothing else either. For 7 precursors, its temperatures of decomposition were a mean 219 K from the published ones (42% of the absolute temperature; +162 K with its sign), or 120 K (23%; +40 K) if their carbon can become graphite, against 85 K for guessing their median. Many of the published ones are only upper bounds, and one is disputed. On the old cases, which are no test of the changes, it grew the metal in 19 of the 24 that did (RPBE in 4, and rev-vdW-DF2 in 2 if every adsorbate crowds every other), and wrongly in 3 of the 11 that didn't. It was off by 78 K (16%; +58 K) in 18 lowest reported temperatures of growth, against 47 K for guessing, and by 267 K (50%; +255 K) in 8 of decomposition, or 126 K (24%; +37 K) with graphite, against 86 K. Temperatures outside 50 to 650 °C count as those ends, and without graphite 9 of the 15 precursors didn't decompose below 650 °C. Most of the processes that grew the metal burn the ligands of Ru, Rh or Ir, and none confirms the model's growth from a chloride, or of a silicide or an aluminide.", "Against the tabulated enthalpies of 26 whole reactions of 12 precursors (halides, carbonyls and RuO₄), for each molecule of precursor, the mean absolute error was 1.57 eV (47% of the mean size) in rev-vdW-DF2, 1.59 (47%) in r²SCAN+rVV10, 1.94 (57%) in optB88-vdW and 1.76 (52%) in RPBE. Every one was too far uphill in every method, so the methods' spread doesn't show this error. VASP repeated three of them in all but RPBE, and was a further 0.05 to 0.36 eV uphill (2% to 13% of the error). In rev-vdW-DF2, 93 differences between them of over 0.3 eV (5.1 on average) were 15% off, and 95% had the right sign. So rev-vdW-DF2 missed our pass mark (0.5 eV and 15%). For 3 that burn two precursors' ligands, the mean absolute error was 5.53 eV (8.9% of the mean size) in rev-vdW-DF2, 4.46 (7.1%) in r²SCAN+rVV10, 5.67 (9.1%) in optB88-vdW and 4.88 (7.8%) in RPBE. So rev-vdW-DF2 missed our pass mark (the same).", "Against 15 barriers of small molecules on Ru, Rh, Ir and NiAl, derived from measurements (three are those of functionals that match molecular beams, one of them RPBE), the mean absolute error was 0.41 eV (46% of the mean size) in rev-vdW-DF2, 0.50 (55%) in r²SCAN+rVV10, 0.35 (39%) in optB88-vdW and 0.16 (18%) in RPBE. On average rev-vdW-DF2 put the 7 from the gas 0.56 eV (77%) too low, the 5 splittings on the surface 0.29 eV (31%) too low and the 3 recombinations 0.28 eV (22%) too high. In rev-vdW-DF2, 29 differences between them of over 0.2 eV (0.87 on average) were 58% off, and 86% had the right sign. So rev-vdW-DF2 missed our pass mark (0.2 eV and 25%, with differences under 50% off and 85% right in sign). RPBE met it. Trends between faces are barely tested. No measured case had a halogen, a precursor or a large ligand, or was on Mo or a silicide.", "Against 9 binding energies of H, O and small molecules on Ru, Rh and Ir, derived from measurements, the mean absolute error was 0.33 eV (29% of the mean size) in rev-vdW-DF2, 0.49 (43%) in r²SCAN+rVV10, 0.33 (29%) in optB88-vdW and 0.29 (25%) in RPBE. In rev-vdW-DF2, all of them were too strong. RPBE's error is mostly that of NH₃ and two alkanes, which it binds too weakly or not at all. In rev-vdW-DF2, 7 differences between them of over 0.2 eV (0.61 on average) were 25% off, and 100% had the right sign. So rev-vdW-DF2 missed our pass mark (0.2 eV and 25%, with differences under 50% off and 85% right in sign). Trends between faces are barely tested. No measured case had a halogen, a precursor or a large ligand, or was on Mo or a compound."], "this_network": {"fragments": 26, "steps": {"with a saddle": 27, "with no saddle on their lowest proposed path": 7, "with an estimated top": 5, "dropped, since a fragment of theirs falls apart by itself": 2, "left out for want of a value": 1}, "layers": 4, "left_out": ["H2* + Br* → HBr* + H*"]}, "how_steps_are_given": "Each functional's list is the reaction energy and the barrier (electronic, in eV), and log10 of the rate constant per second at 200, 300 and 400 °C. All are for the bare face, and count from reactants that lie apart, so crowding changes them. A rate is the constant times each reactant's coverage, and a landing's is for one site at its dose's pressure. The bonds and the prefactor are rev-vdW-DF2's, and the prefactor goes with the electronic barrier at 300 °C. The lists of fastest steps rank only scissions, chosen transfers and desorption, and not additions or most other reverse steps, which may be faster.", "cycle": {"simulation": "rev-vdW-DF2's at 575 °C", "outcome": "self-limited growth, with solid MoO2 favoured", "its last cycle's balance for each Mo atom, to two figures, without traces but with side reactions, which an endless supply of gas can make huge": "4 MoO2Br2(g) + 36 H2(g) + 16 O2(g) → Mo(s) + 2 MoOBr3(g) + 0.6 MoOBr2(g) + 0.41 MoO2Br(g) + 0.063 Br2(g) + 36 H2O(g) + 0.33 Br(g)", "doubt": "For its gases to leave at 575 °C, the model's crowding has to weaken their binding: MoOBr3's by at least 3.4 eV, MoOBr2's by at least 3.1 eV, MoO2Br's by at least 3.5 eV and Br's by at least 1.7 eV. On a real face they may stay, or react in another way.", "route": "One closed route along that cycle's net flows, for one unit of Mo. Others run beside it, so its net reaction needn't be the balance. On balance this route takes up no O2.", "net": {"reaction": "3 MoO2Br2(g) + 4 H2(g) → Mo(s) + 2 MoOBr3(g) + 4 H2O(g)", "electronic energy, and free energy at 200, 300 and 400 °C with each gas at 1 bar, in eV": {"rev-vdW-DF2": [0.52, 1.36, 1.38, 1.41], "r²SCAN+rVV10": [-0.14, 0.7, 0.72, 0.75], "optB88-vdW": [0.86, 1.7, 1.72, 1.75], "RPBE": [0.8, 1.63, 1.66, 1.69]}, "agreement": "The functionals agree on the sign at 300 °C, where they differ by up to 1.00 eV, or 73% of its mean size.", "by_other_methods": {"about": "Enthalpy at 298 K, partly from measurement. The gases and the solid's free atoms are in each method, in Gaussians, with rev-vdW-DF2's vibrations. The atoms condense by their elements' measured enthalpies of sublimation (CRC Handbook, 2000), and a compound forms from its elements in rev-vdW-DF2. It has no spin–orbit coupling, whose lowering of a heavy atom would put deposition further downhill. No rate or simulation uses it. Against the tabulated enthalpies of 12 reductions of gaseous halides and oxides by H₂, the mean absolute error was 0.46 eV (20% of the mean size) in ωB97M-V, 0.55 (23%) in ωB97M(2) and 0.35 (15%) in CCSD(T). So ωB97M-V missed our pass mark (0.5 eV and 15%). On the 26 reactions by which the slabs' methods were checked, the mean absolute error was 0.72 eV (21% of the mean size) in ωB97M-V, 0.85 (25%) in ωB97M(2) and 0.32 (9.4%) in CCSD(T). On the 3 that burn ligands, the mean absolute error was 1.68 eV (2.7% of the mean size) in ωB97M-V, 1.68 (2.7%) in ωB97M(2) and 0.32 (2.1%) in CCSD(T) (on the 1 that gave a value). No scored case had Rh or Ir.", "enthalpy_at_25_°C_eV": {"CCSD(T)": -0.8, "ωB97M-V": -1.96, "ωB97M(2)": -0.17}}}, "doses": [{"dose": "MoO2Br2", "sum": "3 MoO2Br2(g) → Mo(s) + 2 MoOBr3(g) + 4 O*", "steps": [{"step": "MoO2Br2(g) → MoO2Br2*", "times": "3", "rev-vdW-DF2": [-6.47, 0.0, 3.7, 3.6, 3.6], "r²SCAN+rVV10": [-7.16, 0.0, 3.7, 3.6, 3.6], "optB88-vdW": [-6.38, 0.0, 3.7, 3.6, 3.6], "RPBE": [-4.41, 0.0, 3.7, 3.6, 3.6]}, {"step": "MoO2Br2* → MoOBr2* + O*", "times": "2", "note": "In DFT further bonds parted beyond its top.", "rev-vdW-DF2": [-0.25, 0.21, 10.7, 11.1, 11.4], "r²SCAN+rVV10": [-0.3, 0.19, 11.0, 11.3, 11.6], "optB88-vdW": [-0.26, 0.22, 10.6, 11.0, 11.3], "RPBE": [-0.27, 0.22, 10.6, 11.0, 11.3], "bonds_at_the_saddle": "Mo–O 2.43 Å", "log10_prefactor": 13.0}, {"step": "MoO2Br2* → MoO2Br* + Br*, with no saddle by assumption", "note": "Many starts of MoO2Br2* fell apart as they relaxed on the learned potential PET-MAD, so the simulation lets it split and rejoin with no saddle, beside any path that has one. DFT didn't test that.", "reaction_energy_eV": {"rev-vdW-DF2": -0.6, "r²SCAN+rVV10": -0.59, "optB88-vdW": -0.62, "RPBE": -0.68}}, {"step": "MoO2Br* → MoO2* + Br*", "rev-vdW-DF2": [-0.84, 0.08, 11.6, 11.8, 11.9], "r²SCAN+rVV10": [-0.95, 0.01, 12.3, 12.4, 12.4], "optB88-vdW": [-0.84, 0.11, 11.3, 11.5, 11.7], "RPBE": [-1.03, 0.1, 11.5, 11.6, 11.8], "bonds_at_the_saddle": "Mo–Br 3.00 Å", "log10_prefactor": 12.5}, {"step": "MoOBr2* + Br* → MoOBr3*", "times": "2", "note": "Its lowest proposed path had no saddle. Any further barrier is the height of a pose on that path over the lowest one.", "rev-vdW-DF2": [0.57, 0.57, 6.9, 8.1, 8.9], "r²SCAN+rVV10": [0.61, 0.61, 6.4, 7.7, 8.6], "optB88-vdW": [0.6, 0.6, 6.6, 7.8, 8.7], "RPBE": [0.71, 0.71, 5.4, 6.8, 7.8], "log10_prefactor": 13.1}, {"step": "MoOBr3* → MoOBr3(g)", "times": "2", "rev-vdW-DF2": [6.83, 6.83, -52.8, -40.3, -31.5], "r²SCAN+rVV10": [7.38, 7.38, -58.7, -45.2, -35.7], "optB88-vdW": [6.71, 6.71, -51.6, -39.3, -30.7], "RPBE": [4.7, 4.7, -30.2, -21.6, -15.6], "log10_prefactor": 19.7}, {"step": "MoO2* → MoO* + O*", "rev-vdW-DF2": [0.12, 0.96, 3.1, 4.9, 6.2], "r²SCAN+rVV10": [0.07, 0.96, 3.2, 4.9, 6.2], "optB88-vdW": [0.12, 0.91, 3.6, 5.3, 6.5], "RPBE": [0.03, 0.9, 3.7, 5.4, 6.6], "bonds_at_the_saddle": "Mo–O 2.34 Å", "log10_prefactor": 13.3}, {"step": "MoO* → Mo(s) + O*, as at a kink, with no saddle by assumption", "reaction_energy_eV": {"rev-vdW-DF2": -0.34, "r²SCAN+rVV10": -0.37, "optB88-vdW": -0.3, "RPBE": -0.28}}]}, {"dose": "H2", "sum": "4 H2(g) + 4 O* → 4 H2O(g)", "steps": [{"step": "H2(g) → H2*", "times": "4", "rev-vdW-DF2": [-0.44, 0.0, 5.8, 5.7, 5.7], "r²SCAN+rVV10": [-0.57, 0.0, 5.8, 5.7, 5.7], "optB88-vdW": [-0.41, 0.0, 5.8, 5.7, 5.7], "RPBE": [-0.27, 0.0, 5.8, 5.7, 5.7]}, {"step": "H2* → 2 H*", "times": "4", "rev-vdW-DF2": [-1.09, 0.04, 13.0, 13.1, 13.1], "r²SCAN+rVV10": [-1.22, 0.01, 13.0, 13.1, 13.1], "optB88-vdW": [-1.1, 0.05, 13.0, 13.1, 13.1], "RPBE": [-1.1, 0.03, 13.0, 13.1, 13.1], "bonds_at_the_saddle": "H–H 1.11 Å", "log10_prefactor": 13.4}, {"step": "H* + O* → OH*", "times": "8", "rev-vdW-DF2": [0.78, 1.6, -3.4, -0.5, 1.6], "r²SCAN+rVV10": [0.85, 1.74, -5.0, -1.8, 0.5], "optB88-vdW": [0.78, 1.66, -4.1, -1.1, 1.1], "RPBE": [0.66, 1.68, -4.3, -1.2, 1.0], "bonds_at_the_saddle": "O–H 1.29 Å", "log10_prefactor": 13.6}, {"step": "2 OH* → H2O* + O*", "times": "4", "note": "Its lowest proposed path had no saddle. Any further barrier is the height of a pose on that path over the lowest one.", "rev-vdW-DF2": [0.94, 0.94, 3.2, 4.7, 5.8], "r²SCAN+rVV10": [1.05, 1.05, 2.0, 3.7, 4.9], "optB88-vdW": [0.99, 0.99, 2.7, 4.3, 5.4], "RPBE": [1.0, 1.23, -0.4, 1.7, 3.2], "log10_prefactor": 13.0}, {"step": "H2O* → H2O(g)", "times": "4", "rev-vdW-DF2": [0.85, 0.85, 6.8, 8.2, 9.1], "r²SCAN+rVV10": [0.98, 0.98, 5.4, 7.1, 8.2], "optB88-vdW": [0.85, 0.85, 6.8, 8.2, 9.2], "RPBE": [0.47, 0.47, 10.8, 11.5, 12.0], "log10_prefactor": 15.7}]}]}, "competing_reactions": {"fastest_steps_of_each_reactant_and_ligand": {"MoO2Br2*": [{"step": "MoO2Br2* → MoO2Br* + Br*, with no saddle by assumption", "values": "as above"}, {"step": "MoO2Br2* → MoO2Br* + Br*", "note": "Its top isn't a converged saddle, but is held where a learned potential's was.", "rev-vdW-DF2": [-0.6, 0.14, 11.1, 11.3, 11.5], "r²SCAN+rVV10": [-0.59, 0.14, 11.1, 11.3, 11.5], "optB88-vdW": [-0.62, 0.13, 11.1, 11.4, 11.6], "RPBE": [-0.68, 0.18, 10.7, 11.0, 11.2], "log10_prefactor": 12.5}, {"step": "MoO2Br2* → MoOBr2* + O*", "values": "as above"}, {"step": "MoO2Br2* → MoO2Br2(g)", "rev-vdW-DF2": [6.47, 6.47, -50.0, -38.1, -29.8], "r²SCAN+rVV10": [7.16, 7.16, -57.3, -44.2, -35.0], "optB88-vdW": [6.38, 6.38, -49.1, -37.4, -29.2], "RPBE": [4.41, 4.41, -28.1, -20.1, -14.4], "log10_prefactor": 18.7}], "O2*": [{"step": "O2* → 2 O*", "note": "Its lowest proposed path had no saddle. Any further barrier is the height of a pose on that path over the lowest one.", "rev-vdW-DF2": [-4.68, 0.0, 13.0, 13.1, 13.1], "r²SCAN+rVV10": [-4.94, 0.0, 13.0, 13.1, 13.1], "optB88-vdW": [-4.68, 0.0, 13.0, 13.1, 13.1], "RPBE": [-4.44, 0.0, 13.0, 13.1, 13.1], "log10_prefactor": 13.1}, {"step": "O2* → O2(g)", "rev-vdW-DF2": [3.82, 3.82, -23.7, -16.7, -11.8], "r²SCAN+rVV10": [3.92, 3.92, -24.7, -17.6, -12.6], "optB88-vdW": [3.86, 3.86, -24.1, -17.1, -12.1], "RPBE": [3.13, 3.13, -16.4, -10.7, -6.7], "log10_prefactor": 16.9}], "H2*": [{"step": "H2* → 2 H*", "values": "as above"}, {"step": "H2* → H2(g)", "rev-vdW-DF2": [0.44, 0.44, 10.3, 11.0, 11.5], "r²SCAN+rVV10": [0.57, 0.57, 8.9, 9.9, 10.5], "optB88-vdW": [0.41, 0.41, 10.6, 11.3, 11.8], "RPBE": [0.27, 0.27, 12.1, 12.5, 12.8], "log10_prefactor": 14.9}, {"step": "H2* + O* → OH* + H*", "rev-vdW-DF2": [-0.31, 0.92, 3.4, 5.0, 6.2], "r²SCAN+rVV10": [-0.37, 0.96, 3.0, 4.7, 5.9], "optB88-vdW": [-0.32, 0.94, 3.2, 4.9, 6.1], "RPBE": [-0.44, 0.8, 4.7, 6.1, 7.1], "bonds_at_the_saddle": "H–H 1.08 Å, H–O 1.27 Å", "log10_prefactor": 13.1}]}, "the_precursor_alone": {"about": "One dose and purge of the precursor on the clean face at 400 °C, in rev-vdW-DF2's simulation.", "gases_given_off_less_taken_up_per_nm2": {"MoO2Br2(g)": -11, "MoOBr3(g)": 6.1, "MoBr4(g)": 0.78}, "left_on_each_nm2": {"O*": 15}, "doubt": "For its gases to leave at 400 °C, the model's crowding has to weaken their binding: MoOBr3's by at least 4.1 eV and MoBr4's by at least 4.0 eV. On a real face they may stay, or react in another way.", "one_of_its_routes": "MoO2Br2(g) → 1/3 Mo(s) + 2/3 MoOBr3(g) + 4/3 O*", "steps": [{"step": "MoO2Br2(g) → MoO2Br2*", "values": "as above"}, {"step": "MoO2Br2* → MoOBr2* + O*", "times": "2/3", "values": "as above"}, {"step": "MoO2Br2* → MoO2Br* + Br*, with no saddle by assumption", "times": "1/3", "values": "as above"}, {"step": "MoO2Br* → MoO2* + Br*", "times": "1/3", "values": "as above"}, {"step": "MoOBr2* + Br* → MoOBr3*", "times": "2/3", "values": "as above"}, {"step": "MoOBr3* → MoOBr3(g)", "times": "2/3", "values": "as above"}, {"step": "MoO2* → MoO* + O*", "times": "1/3", "values": "as above"}, {"step": "MoO* → Mo(s) + O*, as at a kink, with no saddle by assumption", "times": "1/3", "values": "as above"}]}, "by_thermodynamics": {"about": "Each reactant's most favourable overall reaction by itself or with the film, whatever its rate, among the calculated solids and this network's gases, by rev-vdW-DF2's free energy at 300 °C.", "MoO2Br2": {"reaction": "Mo(s) + MoO2Br2(g) → MoBr2(s) + MoO2(s)", "electronic energy, and free energy at 200, 300 and 400 °C with each gas at 1 bar, in eV": {"rev-vdW-DF2": [-2.51, -1.32, -1.08, -0.85], "r²SCAN+rVV10": [-2.97, -1.77, -1.53, -1.3], "optB88-vdW": [-2.78, -1.59, -1.35, -1.12], "RPBE": [-0.66, 0.54, 0.78, 1.01]}, "agreement": "The functionals disagree on the sign at 300 °C, where they differ by up to 2.31 eV, or 195% of its mean size."}, "O2": {"reaction": "Mo(s) + O2(g) → MoO2(s)", "electronic energy, and free energy at 200, 300 and 400 °C with each gas at 1 bar, in eV": {"rev-vdW-DF2": [-6.27, -5.32, -5.13, -4.94], "r²SCAN+rVV10": [-6.48, -5.53, -5.34, -5.15], "optB88-vdW": [-6.56, -5.61, -5.42, -5.23], "RPBE": [-5.19, -4.23, -4.04, -3.86]}, "agreement": "The functionals agree on the sign at 300 °C, where they differ by up to 1.38 eV, or 28% of its mean size."}, "H2": "none"}, "decomposition_in_the_gas": {"method": "Single points in Gaussian bases in our DFT code, on PBE0-D3(BJ) structures, for the single steps that a search with the learned potential OrbMol-v2 found likeliest. Saddles have transition-state theory's rates, and bonds that break without one a ceiling, from rejoining at every collision. The rates are for 10 Pa of the vapour in 100 Pa of N2, and are forward ones alone, so less is lost where the products rejoin. Surfaces, chains and routes of several steps aren't counted, and can be far faster. Against 5 measured rates of silanes' and aluminium alkyls' eliminations at high pressure, the rates were off by a mean factor of 18.1 in ωB97M-V, 19.8 in PBE0-D3(BJ) and 86.0 in r²SCAN-D4. As free-energy barriers, in ωB97M-V, 8 differences between them of over 0.2 eV (0.68 on average) were 29% off, and 100% had the right sign. So ωB97M-V missed our pass mark (tenfold, with differences under 50% off and 85% right in sign). No transition metal's rate was checked, nor the slowing at low pressure. These rates aren't in the simulation.", "MoO2Br2": {"fastest_at_400_°C": "MoO2Br2 → MoO2Br + Br", "log10 of a ceiling on the calculated channels' forward rate per second at 200, 300 and 400 °C": {"ωB97M-V": [-20.3, -14.4, -10.3], "PBE0-D3(BJ)": [-22.4, -16.1, -11.7], "r²SCAN-D4": [-24.1, -17.5, -12.9], "ωB97M(2)": [-22.9, -16.5, -12.0], "CCSD(T)": [-22.0, -15.8, -11.5]}}, "O2": {"fastest_at_400_°C": "O2 → 2 O", "log10 of a ceiling on the calculated channels' forward rate per second at 200, 300 and 400 °C": {"ωB97M-V": [-48.3, -38.7, -32.0], "PBE0-D3(BJ)": [-49.1, -39.4, -32.5], "r²SCAN-D4": [-51.4, -41.2, -34.1], "ωB97M(2)": [-47.9, -38.4, -31.7], "CCSD(T)": [-45.8, -36.6, -30.2]}}, "H2": {"fastest_at_400_°C": "H2 → 2 H", "log10 of a ceiling on the calculated channels' forward rate per second at 200, 300 and 400 °C": {"ωB97M-V": [-39.8, -31.6, -25.8], "PBE0-D3(BJ)": [-38.0, -30.1, -24.5], "r²SCAN-D4": [-39.4, -31.3, -25.6], "ωB97M(2)": [-39.8, -31.6, -25.8], "CCSD(T)": [-40.2, -31.9, -26.1]}}}}, "simulated_growth": {"about": "Simulated every 25 °C. Growth is the metal's atoms a nm² in the last cycle, and counts from 0.15. It's unlimited, as in chemical vapour deposition, if it's over 30 or if a dose of the precursor by itself still deposits over a quarter as much after 200 to 1,900 s of it, on the shared steps, which lack any traps or routes that this cycle's add. That deposit may then still be changing, by tenfold or more. What one reactant deposits otherwise is named at about that share, and etching is a net loss of the metal. Such rates assume an endless supply of gas. Self-limited growth needn't be saturated, since the cycle may clear the residues that stop a reactant by itself. A window is where growth is self-limited, the metal's share of the deposit is within 9 at.% of the film's, the precursor doesn't go on depositing with its residues, and no foreign solid is named. One is named only if it's favoured at the end of every dose (in unlimited growth, of the precursor's), among the elements and the incomplete set of compounds, nearly all binary, that were calculated. The face also has to hold over one atom a nm² of each of its foreign elements, even if only in whole ligands, so a solid may be favoured within a window too. Of several, the one that gains most for each of its atoms is named, though another may be more stable. All four functionals put every checked deposition from a halide, a carbonyl or RuO4 too far uphill, by about half of its enthalpy's mean size, so a lack of growth, or etching, may be false even where they agree.", "doubt": "In the model all sites are alike, and each fragment and top has the best place that was found, so on this face every site can act as the step's edge, and the terraces have no paths of their own. MoO3 leaves as fast as its vapour pressure in the model allows at 350 °C in RPBE. That rate is an upper bound, and the pressure can be several powers of ten off, so any etching, onset or end of growth there is unsure. Up to 400 °C the film is etched as MoO3 in only some functionals (350 °C in RPBE), so that may be their error. At 350 °C that gas's vapour pressure is about 1e-16 Pa in rev-vdW-DF2, 1e-20 Pa in r²SCAN+rVV10, 1e-17 Pa in optB88-vdW and 1e-5 Pa in RPBE. Near or below the simulated amounts of O*, DFT's layers rebuild the face or react, so their saturation is unsure, and a real face may go on reacting.", "rev-vdW-DF2": {"outcomes": {"50 to 550 °C": "no growth of Mo, with solid MoO2 favoured", "575 °C": "self-limited growth, with solid MoO2 favoured", "600 to 650 °C": "self-limited growth"}, "°C": [100, 150, 200, 250, 300, 350, 400], "Mo in a cycle": [0, 0, 0, 0, 0, 0, 0], "Mo from the precursor alone": [0, 0, 0.011, 0.018, 0, 0, 0], "at_400_°C_where_the_cycles_give_no_growth": {"left_on_each_nm2": {"O*": 19}, "most_limiting_step": "2 OH* → H2O* + O*, in the dose and purge of H2. Its barrier on the bare face is 0.94 eV. Made ten times faster both ways, it raises the growth a few cycles later from -1.1e-08 to 0.089, the most of 10 tried that pile up no residue. Over the last 20 of 200 more cycles the mean growth is 0.089 with that haste, and -1.1e-08 without."}}, "r²SCAN+rVV10": {"outcomes": {"50 to 525 °C": "no growth of Mo, with solid MoO2 favoured", "550 to 625 °C": "self-limited growth, with solid MoO2 favoured", "650 °C": "self-limited growth"}, "°C": [100, 150, 200, 250, 300, 350, 400], "Mo in a cycle": [0, 0, 0, 0, 0, 0, 0], "Mo from the precursor alone": [0, 0, 0.01, 0.029, 0.0095, 0, 0], "at_400_°C_where_the_cycles_give_no_growth": {"left_on_each_nm2": {"O*": 19}}}, "optB88-vdW": {"outcomes": {"50 to 575 °C": "no growth of Mo, with solid MoO2 favoured", "600 to 650 °C": "etching, with solid MoO2 favoured"}, "°C": [100, 150, 200, 250, 300, 350, 400], "Mo in a cycle": [0, 0, 0, 0, 0, 0, 0], "Mo from the precursor alone": [0, 0, 0.011, 0.023, 0, 0, 0], "at_400_°C_where_the_cycles_give_no_growth": {"left_on_each_nm2": {"O*": 21}}}, "RPBE": {"outcomes": {"50 to 325 °C": "no growth of Mo, with solid Mo4O11 favoured", "350 °C": "etching, with solid Mo4O11 favoured", "375 to 400 °C": "no growth of Mo, with solid Mo4O11 favoured", "425 to 650 °C": "etching"}, "°C": [100, 150, 200, 250, 300, 350, 400], "Mo in a cycle": [0, 0, 0, 0, 0, -3.5, -0.013], "Mo from the precursor alone": [-0.0067, 0, 0, 0, 0, 0, -0.025], "at_400_°C_where_the_cycles_give_no_growth": {"left_on_each_nm2": {"O*": 16}}}, "rev-vdW-DF2, if every adsorbate crowds every other": {"50 to 650 °C": "no growth of Mo, with solid MoO2 favoured"}, "rev-vdW-DF2, if a metal atom can join or leave the film with one halogen, as at a kink": {"50 to 550 °C": "no growth of Mo, with solid MoO2 favoured", "575 °C": "self-limited growth, with solid MoO2 favoured", "600 to 650 °C": "self-limited growth"}}, "one_simulated_cycle": {"about": "Cycle 3 of rev-vdW-DF2's simulation at 575 °C, on each nm². Only the largest amounts are given.", "doses": [{"dose": "MoO2Br2", "gases_given_off_less_taken_up": {"MoO2Br2(g)": -0.83, "MoOBr3(g)": 0.41, "MoOBr2(g)": 0.12, "MoO2Br(g)": 0.086, "Br(g)": 0.069, "Br2(g)": 0.013}, "left_after_its_purge": {"O*": 15}}, {"dose": "O2", "gases_given_off_less_taken_up": {"O2(g)": -3.3}, "left_after_its_purge": {"O*": 22}}, {"dose": "H2", "gases_given_off_less_taken_up": {"H2(g)": -7.6, "H2O(g)": 7.6}, "left_after_its_purge": {"O*": 14}}]}, "simulated_window_up_to_400_°C": {"rev-vdW-DF2": "none", "r²SCAN+rVV10": "none", "optB88-vdW": "none", "RPBE": "none", "agreement": "No functional has one.", "rev-vdW-DF2, if every adsorbate crowds every other": "none", "rev-vdW-DF2, if the steps whose tops weren't found have no barrier": "none", "rev-vdW-DF2, if a metal atom can join or leave the film with one halogen, as at a kink": "none"}}